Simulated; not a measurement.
{"formula": "Rb2HgCdBr6", "space_group": "C2/m", "property": "Bader charges", "method": {"name": "r²SCAN+rVV10, with Bader's analysis of the density", "program": "our DFT code", "known_error": "In our tests on over 100 crystals, our DFT code's and VASP's mean charges of an element differed by 0.01 e in the median, and by about 0.3 e at most, in perchlorates, where our DFT code's match a calculation with all the electrons."}, "notes": ["Sites are numbered by element in the order of the structure's list, and are given only where an element's atoms differ by 0.05 e or more.", "A Bader charge is not an oxidation state: in a salt it's usually smaller, and in an alloy it also counts how the atoms share the space.", "Our own script averages the atoms' charges, and gives any maximum of the density on a bond between two like atoms of a non-metal or metalloid to those atoms.", "The values leave out spin–orbit coupling.", "The remaining notes are on the crystal's structure and ground state.", "The gap of a halide in r²SCAN+rVV10 is typically 25 to 35% too narrow, by our tests."], "values": {"mean_charges_e": {"Rb": 0.87, "Hg": 0.77, "Cd": 1.08, "Br": -0.6}, "charges_of_unlike_sites_e": {"Br1": -0.66, "Br2": -0.53, "Br3": -0.61}, "mean_basin_volumes_Å3": {"Rb": 30.1, "Hg": 21.1, "Cd": 16.9, "Br": 37.8}}, "structure": {"cell": {"a": 10.504, "b": 11.453, "c": 7.41, "beta": 133.19}, "sites": [["Rb", "4g", 0, 0.2511, 0], ["Hg", "2c", 0, 0, 0.5], ["Cd", "2d", 0, 0.5, 0.5], ["Br", "4h", 0, 0.2591, 0.5], ["Br", "4i", 0.1752, 0, 0.3658], ["Br", "4i", 0.3179, 0, 0.0118]], "relaxed_in": "r²SCAN+rVV10", "starting_structure": "a calculated one from the Alexandria database"}, "ground_state": {"method": "r²SCAN+rVV10", "program": "our DFT code", "energy_above_hull_meV_per_atom": 36, "magnetic_order": "none"}, "notes_on_the_results": {"notes": ["The remaining notes are on the crystal's structure and ground state.", "The crystal's relaxation began in space group P-1 with 10 atoms in the primitive cell, and ended within 0.03 Å of the higher symmetry of space group C2/m."]}, "run_times": {"this_property": ["Our DFT code, r²SCAN+rVV10 single point with Bader charges (10 atoms, 5×5×5 k-mesh): 24 s on 16 vCPUs (Intel Xeon)."]}}